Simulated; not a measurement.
{"formula": "Sc4CO3", "space_group": "Pm-3m", "property": "relaxed structure and formation energy", "method": {"name": "r²SCAN", "program": "dft", "known_error": "On oxides and halides in our tests, it missed measured formation enthalpies by 0.07 eV per atom and volumes by 1% on average. Its competing phases and elements may have used any of our builds. Put on one zero, their energies agreed within 0.13 meV per atom in nine of ten, but about one magnetic run in fifty ended in another state."}, "notes": ["A learned potential took the relaxation's first steps, and DFT finished it. No distortion of lower symmetry was looked for, except any that an order of spins or orbitals brings, so the crystal may be unstable against one.", "The hull is built from a list of measured and predicted phases of these elements, in the same method. Most of those were relaxed by a learned potential and then loosely by DFT, which in a few left the potential's cell as it was.", "In our tests the cohesive energies of 22 transition metals missed by 0.4 eV per atom on average, and a compound carries its elements' errors in proportion.", "The states at the Fermi level are averaged over about 0.1 eV.", "A label such as Sc1 counts that element's sites, in the structure's order.", "The formation energy is relative to hcp Sc (ferromagnetic in r²SCAN, unlike the real metal; the moments lower that metal by about 40 meV per Sc atom), graphite and O₂ molecules.", "Our list of phases has no other structure of this formula, so none was compared."], "values": {"formation_energy_eV_per_atom": -2.694, "energy_above_hull_meV_per_atom": 28, "cohesive_energy_eV_per_atom": 6.72, "band_gap_eV": 0.0, "states_at_fermi_level_per_eV_per_atom": 0.29, "unenhanced_sommerfeld_coefficient_mJ_per_K2_per_mol_of_atoms": 0.68, "density_g_per_cm3": 4.37, "volume_Å3_per_atom": 11.38, "magnetic_order": "none", "dimensions_of_bonding": 3, "is_polar": false, "nearest_neighbours_Å": {"Sc–C": 2.25, "Sc–O": 2.25}, "neighbours": {"Sc1": "6 O at 2.25 Å [ScO₆ octahedron]", "Sc2": "2 C at 2.25 Å and 4 O at 2.25 Å [ScC₂O₄ octahedron]", "C": "6 Sc at 2.25 Å", "O": "6 Sc at 2.25 Å"}, "shortest_distances_of_other_pairs_Å": {"Sc–Sc": 3.18}, "lowest_mixture_of_other_formulas": [{"formula": "Sc3CO2", "space_group": "Immm", "share_of_atoms": 0.75, "formation_energy_eV_per_atom": -2.558, "structure_is_from": "Alexandria"}, {"formula": "Sc2O3", "space_group": "Ia-3", "share_of_atoms": 0.208, "formation_energy_eV_per_atom": -3.857, "structure_is_from": "the Materials Project"}, {"formula": "Sc", "share_of_atoms": 0.042}], "energy_above_that_mixture_meV_per_atom": 28}, "structure": {"cell": {"a": 4.499}, "sites": [["Sc", "1a", 0, 0, 0], ["Sc", "3c", 0, 0.5, 0.5], ["C", "1b", 0.5, 0.5, 0.5], ["O", "3d", 0.5, 0, 0]], "relaxed_in": "r²SCAN", "before_relaxation": {"source": "a calculated one from the Alexandria database", "space_group": "Pm-3m", "cell": {"a": 4.525}, "sites": [["Sc", "1a", 0, 0, 0], ["Sc", "3c", 0, 0.5, 0.5], ["C", "1b", 0.5, 0.5, 0.5], ["O", "3d", 0.5, 0, 0]]}}, "notes_on_the_results": {"notes": ["Through its 6 O, Sc1 shares edges with 12 Sc, and corners with 6 Sc (Sc–O–Sc 180°). Through its 2 C and 4 O, Sc2 shares edges with 12 Sc, and corners with 6 Sc (Sc–C/O–Sc 180°).", "The relaxed crystal is itself among the listed phases, one from Alexandria.", "No lower state came from starting with parallel or opposed spins. The first, coarse run had moments, which died in the relaxation."]}, "run_times": {"relaxation_and_ground_state": ["The learned potential PET-MAD, first guess at the structure, which DFT may not use (8 atoms): 14 s on 4 vCPUs (Intel Xeon).", "r²SCAN single point, 10 runs: from 5 s (8 atoms, 500 k-points, light settings) to 15 s (16 atoms, 216 k-points, spin-polarised, light settings) on 4 vCPUs (AMD EPYC), summing to 82 s.", "r²SCAN relaxation, 2 runs (8 atoms, 500 k-points, spin-polarised, 4 steps): 13 to 14 s each on 4 vCPUs (AMD EPYC).", "r²SCAN single point with band energies (8 atoms, 500 k-points, bands at 118 k-points): 9 s on 4 vCPUs (AMD EPYC).", "Together these used 8.8 vCPU-minutes."]}}